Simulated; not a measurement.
{"what": "Modifying a surface, as before an etch: H replaced by F, on 4H-SiC(000-1), with one H on each top C atom", "coverage": "6 exchanges in the cell, which is 6.1 per nm², or 1/2 for each (1×1) cell of the unreconstructed face", "series": "The coverage changes, through 1, 3, 6, 9 and 12 in the cell.", "method": "Plane-wave PAW DFT in our DFT code, with a smooth cutoff centred on 570 eV, a Γ-centred 3×3 mesh, a dipole correction, and Gaussian smearing of 0.02 eV, extrapolated to zero. Slabs and gases were relaxed in r²SCAN+rVV10. RPBE, rev-vdW-DF2 and HSE06 are single points on the r²SCAN+rVV10 structures and lattice, and of those only rev-vdW-DF2 has dispersion. The cell keeps the untreated lattice, so a modified layer can be strained. Energies have no zero-point, thermal or spin–orbit terms, and none is a barrier. Each slab's energy had a search for lower electronic states, spin-polarised ones included (a lighter one in HSE06). Each gas is the lowest of a few shapes, in each functional's own lowest spin, which needn't be the measured ground state.", "starting_surface": "C₄₈H₂₄Si₄₈, over 98.3 Å². The slab was cut from the bulk crystal, with 4 bilayers and an H-capped back. The lowest bilayer and its H are held. It ends on a hexagonally stacked bilayer, which is one of this polytype's two sorts of terrace.", "search": "Basin hopping with short anneals, on the learned potentials PET-MAD-XS and PET-MAD-S (1.6), which have no spin, tried 14,080 structures, with the added atoms on the surface, in its bonds and beneath it. From the lowest, 200 more were tried on another learned potential. The lowest structures at a neighbouring coverage (after a further search) and with other added elements were also tried here, first on a learned potential. The surface's own atoms could move, but none was added or lost beyond the exchange, which fixes only the net composition. A structure didn't count if a molecule had come off (but for a hydride that hydrogen bonds hold), if two like added atoms had bonded, if one lay among the held atoms, or if it stood over 6 Å above the starting top. DFT calculated 10 of them and relaxed 1, with PET-MAD-S choosing the optimiser's steps. The lowest in this cell needn't be the real surface's form, nor one that it can reach.", "known_errors": "This kind's check against measurements passed for structures, and missed for energies and levels. In r²SCAN+rVV10, 25 bond lengths of adatoms on metals, Si and Ge were off by a mean 1.3% (0.03 Å), and the commonest site was right in all 30 layers, though for I on Ni(100) the lowest structure was a rebuilt one, and not the measured overlayer. It overbound H, O, Cl and I on metals by a mean 12% of the bond to the free atom (0.41 eV in 14 cases, against a mark of 8%), and by 28% in the four with a halogen. On those 14, rev-vdW-DF2 erred by 12% and RPBE by 5%. They take the lowest calculated coverage, which can be below the measured one. In r²SCAN+rVV10, eight changes of a work function, ionisation energy or electron affinity were off by a mean 38% (0.51 eV, against a mark of 25%), and 11 of 12 measured signs were right. The largest error was 87% (2.6 eV), for O on diamond, where the search found a rebuilt layer that the real surface needn't have. No binding energy was checked on a semiconductor. Against nine measured enthalpies of reactions among main-group gases, the bare electronic energies were off by a mean 2% (0.16 eV) in r²SCAN+rVV10, 8% in RPBE, 5% in rev-vdW-DF2 and 2% in HSE06. Against four of tungsten's fluorides, which also lack spin–orbit coupling, r²SCAN+rVV10 overbound by a mean 7% (0.9 eV). Removal energies haven't been checked against measurements, and aren't etch rates. They can jump by several eV between coverages, with how well the hole heals. Of about 1,600 whose remaining atoms another calculation also reached, a fifth were over 10% lower with the rest in its lowest known form. RPBE's removal energies can be far below the others'. In one test each on Si, TiN and HfO₂, relaxing the slabs in RPBE at its own volume raised them by 1, 5 and 19% (up to 0.65 eV), which closed under a fifth of that difference. A second search, twice as hard and from another seed, ended over 0.05 eV a cell above or below the first in 3 of 78 plain overlayers, and in 33 of 76 rebuilt layers. Those 33 differed by a median 3% of the mean reaction energy (0.04 eV), and four by over 10%. On the same structures and one k-point, VASP differed from our DFT code by a mean 0.7% in both 173 reaction energies (0.01 eV) and 100 removal energies (0.03 eV). Lower structures can still have been missed. A rebuilt layer's shift of levels depends on the structure that its search ended in, which all the methods share. In 76 such layers a second search moved it by a mean 22% (0.24 eV) in r²SCAN+rVV10, and by up to 2 eV, with a change of sign. It moved 78 plain overlayers' shifts by a mean 4%, and seven of those by 0.05 to 0.5 eV.", "lowest_structure_in_r²SCAN+rVV10": "Back bonds broken in the cell, besides those of the atoms that were exchanged: 6. Added atoms that lie beneath a neighbour: 0. Atoms other than H, N, O, S and halogens that lie over 1.2 Å from the starting places that they best match: 6 C (up to 1.4 Å) and 6 Si (up to 1.3 Å). With so many moved, another matching of the atoms could give far fewer broken and new bonds. New bonds among the surface's own atoms: 6 C–C.", "reaction_energies_eV (negative is downhill)": [{"reaction": "H(surface) + HF(g) → F(surface) + H₂(g)", "mean_from_the_starting_surface": {"r²SCAN+rVV10": 0.54, "RPBE": 0.51, "rev-vdW-DF2": 0.41, "HSE06": 0.75}, "methods_on_its_sign": "they agree"}, {"reaction": "H(surface) + 1/2 F₂(g) → F(surface) + 1/2 H₂(g)", "mean_from_the_starting_surface": {"r²SCAN+rVV10": -2.27, "RPBE": -2.19, "rev-vdW-DF2": -2.3, "HSE06": -2.16}, "methods_on_its_sign": "they agree"}], "taking_off_an_atom": {"about": "The energy to take one atom of the surface into the gas, alone or with ligands from within 5 Å. PET-MAD-S ranked up to 12 unlike atoms that have enough within that reach, mostly with only their own and the nearest others, and DFT relaxed what the easiest of those left behind. That had no further search, so each value is an upper bound on its reaction's energy in this cell. A lone atom was taken from a modified site. Bonds and moves are net changes, since a like atom can drop into the hole. Only these products were tried.", "from_this_surface": [{"leaves_as": "SiF(g)", "its_unpaired_electrons_in_r²SCAN+rVV10": 1, "energy_eV": {"r²SCAN+rVV10": 8.91, "RPBE": 7.82, "rev-vdW-DF2": 8.69, "HSE06": 8.75}, "methods_on_the_sign": "they agree", "bonds_cut": {"C–Si": 3}, "its_ligands": "It had 1 of its 1 ligand already.", "atoms_tried": 2, "largest_move_of_the_rest_Å": 0.43}, {"leaves_as": "SiF₄(g)", "its_unpaired_electrons_in_r²SCAN+rVV10": 0, "energy_eV": {"r²SCAN+rVV10": 9.01, "RPBE": 7.91, "rev-vdW-DF2": 8.61, "HSE06": 8.61}, "methods_on_the_sign": "they agree", "bonds_cut": {"C–Si": 3, "Si–F": 3}, "its_ligands": "It had 1 of its 4 ligands, and took 3 from other atoms.", "atoms_tried": 2, "largest_move_of_the_rest_Å": 1.73}, {"leaves_as": "CF₄(g)", "its_unpaired_electrons_in_r²SCAN+rVV10": 0, "energy_eV": {"r²SCAN+rVV10": 14.72, "RPBE": 12.94, "rev-vdW-DF2": 13.85, "HSE06": 14.09}, "methods_on_the_sign": "they agree", "bonds_cut": {"C–Si": 3, "C–H": 1, "Si–F": 4}, "net_bonds_gained_by_the_rest": {"Si–Si": 1, "Si–H": 1}, "its_ligands": "It had none of its 4 ligands, and took 4 from other atoms.", "atoms_tried": 1, "largest_move_of_the_rest_Å": 1.17}], "from_the_starting_surface": [{"leaves_as": "Si(g)", "its_unpaired_electrons_in_r²SCAN+rVV10": 2, "energy_eV": {"r²SCAN+rVV10": 12.43, "RPBE": 11.65, "rev-vdW-DF2": 12.36, "HSE06": 12.65}, "methods_on_the_sign": "they agree", "bonds_cut": {"C–Si": 4}, "atoms_tried": 1, "largest_move_of_the_rest_Å": 0.59, "with_the_rest_in_its_lowest_known_form": {"about": "Another calculation reached a lower structure of the remaining atoms, by taking SiH₄ off the surface with added H (4 in the cell). Getting there from this one may take several hops, which weren't calculated.", "energy_eV": {"r²SCAN+rVV10": 11.87, "RPBE": 10.19, "rev-vdW-DF2": 10.94, "HSE06": 11.71}}}]}, "the_modified_layer": {"about": "All in r²SCAN+rVV10, as means over each group. For the surface's own atoms, two numbers are the values before and after the modification. Bonds are judged by distance. A back bond joins two of the starting surface's atoms, other than H and terminal groups, and counts as broken once it's 25% longer or another atom has gone into it. ICOHP (more negative for a stronger covalent bond, and not a bond energy) and the bond order ICOBI come from our DFT code's own, still provisional projection, and compare only between bonds of the same elements. Bader's charges are left out where their basins are in doubt. Löwdin's depend on the projection, and show only trends.", "added_atoms": [{"atoms": "6 F, bonded to 1 Si", "height_over_those_Å": 1.45, "Bader_charge_e": -0.88, "Löwdin_charge_e": -0.49, "F–Si": {"length_Å": 1.608, "ICOHP_eV": -8.46, "ICOBI": 0.65}}], "lowest_and_highest_added_atom_over_the_starting_top_Å": [0.69, 0.69], "mean_distance_to_the_nearest_like_added_atom_Å": {"F": 3.07}, "the_surface's_atoms": [{"atoms": "6 Si, bonded to 1 F of the added atoms", "rise_Å": 0.94, "Bader_charge_e": [2.91, 3.0], "change_of_Löwdin_charge_e": 0.27, "back_bonds_an_atom": {"before": 4.0, "kept": 3.0, "broken": 1.0}, "kept_back_bonds": {"to": "C", "length_Å": [1.873, 1.9], "ICOHP_eV": [-7.27, -7.19], "ICOBI": [0.843, 0.833]}}], "broken_back_bonds_in_the_cell": 6}, "levels_eV": {"about": "The edges are the highest filled and lowest empty levels on the mesh, from the vacuum over the top face. The whole slab's are often states of its untreated back, so the upper half's take only levels with a third or more of their weight above about the starting slab's middle, and can jump by 1 eV or more as a level crosses that share. They are a thin slab's, which may be surface states, and aren't the bulk's ionisation energy or electron affinity.", "edges": {"r²SCAN+rVV10": {"before": {"whole_slab": [-4.09, -1.16], "upper_half": [-4.09, -1.16]}, "after": {"whole_slab": [-5.82, -3.52], "upper_half": [-5.82, -3.52]}}, "HSE06": {"before": {"whole_slab": [-4.46, -0.96], "upper_half": [-4.46, -0.96]}, "after": {"whole_slab": [-6.3, -3.41], "upper_half": [-6.3, -3.41]}}}, "rise_of_the_vacuum_level_over_the_held_atoms'_potential": {"r²SCAN+rVV10": 2.27, "RPBE": 2.21, "rev-vdW-DF2": 2.2, "HSE06": 2.36}}, "other_structures": {"others_that_r²SCAN+rVV10_relaxed_to_within_0.01_to_0.2_eV_a_cell": 0}, "structure": {"about": "Relaxed in r²SCAN+rVV10, in Cartesian Å, and without its 72 deepest atoms.", "cell": [[10.652, 0.0, 0.0], [-5.326, 9.225, 0.0], [0.0, 0.0, 30.0]], "added": ["F 1.70 0.13 13.43", "F 1.70 6.28 13.43", "F 4.36 1.67 13.43", "F 4.36 7.82 13.43", "F 7.03 3.20 13.43", "F -0.96 4.74 13.43"], "others": ["H 7.28 5.84 13.04", "H 9.95 1.22 13.04", "H -0.71 7.37 13.04", "H 1.96 2.76 13.04", "H 1.96 8.91 13.04", "H 4.62 4.30 13.04", "C 10.12 0.93 11.98", "C -0.53 7.08 11.98", "C 2.13 8.61 11.98", "C 4.79 4.00 11.98", "Si -1.31 5.35 11.98", "C 7.45 5.54 11.98", "Si 1.35 0.73 11.98", "Si 1.35 6.88 11.98", "Si 4.01 2.27 11.98", "C 2.13 2.46 11.98", "Si 4.01 8.42 11.98", "Si 6.68 3.81 11.98", "Si -1.30 8.40 10.84", "Si 1.36 3.79 10.84", "Si 6.69 0.72 10.84", "Si 4.03 5.33 10.84", "Si 9.35 2.25 10.84", "Si 6.69 6.87 10.84", "C -3.23 8.67 10.79", "C 4.76 0.99 10.79", "C 7.42 2.52 10.79", "C 4.76 7.14 10.79", "C -0.57 4.06 10.79", "C 2.09 5.60 10.79", "C -0.86 4.56 9.24", "C -3.52 9.17 9.24", "C 1.81 6.10 9.24", "C 4.47 1.48 9.24", "C 4.47 7.63 9.24", "C 7.13 3.02 9.24", "C -0.92 7.75 9.10", "C 1.74 3.14 9.10", "C 7.07 0.06 9.10", "C 4.40 4.67 9.10", "C 9.73 1.60 9.10", "C -3.59 6.21 9.10"]}, "run_times": ["r²SCAN+rVV10 relaxation of the starting surface in our DFT code, with other functionals' single points (120 atoms): 1,054 s on 16 vCPUs (Intel Xeon).", "r²SCAN+rVV10 relaxations of a gas in our DFT code, with other functionals' single points, 7 runs (1 to 5 atoms): 29 to 1,851 s each on 8 vCPUs (AMD EPYC).", "relaxations with the treatment undone, on the learned potential PET-MAD-S (1.6): 92 s on 16 vCPUs (AMD EPYC).", "r²SCAN+rVV10 relaxations of the surfaces that products leave behind, in our DFT code, with other functionals' single points, 2 runs (115 to 119 atoms): 2,658 to 6,947 s each on 16 vCPUs (Intel Xeon).", "HSE06 single points in our DFT code, from r²SCAN+rVV10's states, 2 runs (120 atoms): 54 to 100 s each on one H100.", "basin hopping on the learned potentials PET-MAD-XS and PET-MAD-S (1.6), 3 runs (120 atoms): 1,557 to 1,932 s each on 16 vCPUs (AMD EPYC, Intel Xeon).", "random changes to structures, with no calculation: 8 s on 4 vCPUs (AMD EPYC).", "relaxations with a learned potential, and not DFT, 3 runs (120 atoms): 1 to 19 s each on one shared H100.", "r²SCAN+rVV10 relaxations of a coverage's candidates in our DFT code, with other functionals' single points (120 atoms): 937 s on 16 vCPUs (AMD EPYC).", "a look for atoms to remove, on the learned potential PET-MAD-S (1.6): 29 s on 16 vCPUs (AMD EPYC)."]}